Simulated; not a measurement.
{"formula": "Y6Ru5Pd", "space_group": "Immm", "property": "relaxed structure and formation energy", "method": {"name": "r²SCAN", "program": "dft", "known_error": "On alloys and other crystals with few anions or none in our tests, it missed measured formation enthalpies by 0.05 eV per atom and volumes by 1.5% on average. Its competing phases and elements may have used any of our builds. Put on one zero, their energies agreed within 0.13 meV per atom in nine of ten, but about one magnetic run in fifty ended in another state."}, "notes": ["A learned potential took the relaxation's first steps, and DFT finished it. No distortion of lower symmetry was looked for, except any that an order of spins or orbitals brings, so the crystal may be unstable against one.", "The hull is built from a list of measured and predicted phases of these elements, in the same method. Most of those were relaxed by a learned potential and then loosely by DFT, which in a few left the potential's cell as it was.", "In our tests the cohesive energies of 22 transition metals missed by 0.4 eV per atom on average, and a compound carries its elements' errors in proportion.", "The states at the Fermi level are averaged over about 0.1 eV.", "A label such as Y1 counts that element's sites, in the structure's order.", "The formation energy is relative to hcp Y (ferromagnetic in r²SCAN, unlike the real metal; the moments lower that metal by about 40 meV per Y atom), hcp Ru and fcc Pd (ferromagnetic in r²SCAN, unlike the real metal; the moments lower that metal by about 10 meV per Pd atom).", "Our list of phases has no other structure of this formula, so none was compared."], "values": {"formation_energy_eV_per_atom": -0.416, "energy_above_hull_meV_per_atom": 22, "cohesive_energy_eV_per_atom": 5.44, "band_gap_eV": 0.0, "states_at_fermi_level_per_eV_per_atom": 0.53, "unenhanced_sommerfeld_coefficient_mJ_per_K2_per_mol_of_atoms": 1.24, "density_g_per_cm3": 8.01, "volume_Å3_per_atom": 19.77, "magnetic_order": "none", "dimensions_of_bonding": 3, "is_polar": false, "nearest_neighbours_Å": {"Y–Ru": 2.91, "Y–Pd": 2.98}, "neighbours": {"Y1": "6 Ru (2 at 2.91, 2 at 2.93 and 2 at 2.97 Å), 2 Pd at 2.98 Å and 6 Y (1 at 3.33, 4 at 3.43 and 1 at 3.50 Å)", "Y2": "7 Ru at 2.91 to 2.97 Å, 1 Pd at 2.99 Å and 6 Y at 3.36 to 3.46 Å", "Ru1": "8 Y (4 at 2.93 and 4 at 2.96 Å), 4 Ru at 3.39 Å and 2 Pd at 3.42 Å", "Ru2": "8 Y (2 at 2.91, 4 at 2.94 and 2 at 2.95 Å) and 6 Ru (2 at 3.39 and 4 at 3.42 Å)", "Ru3": "8 Y (2 at 2.91 and 6 at 2.97 Å), 2 Pd at 3.40 Å and 4 Ru at 3.42 Å", "Pd": "8 Y (4 at 2.98 and 4 at 2.99 Å) and 6 Ru (4 at 3.40 and 2 at 3.42 Å)"}, "lowest_mixture_of_other_formulas": [{"formula": "Y3Ru2", "space_group": "I4/mmm", "share_of_atoms": 0.417, "formation_energy_eV_per_atom": -0.331, "structure_is_by_analogy": true}, {"formula": "Y2RuPd", "space_group": "P4/mmm", "share_of_atoms": 0.333, "formation_energy_eV_per_atom": -0.666, "structure_is_from": "OQMD"}, {"formula": "YRu2", "space_group": "P6_3/mmc", "share_of_atoms": 0.25, "formation_energy_eV_per_atom": -0.314, "structure_is_from": "the Materials Project"}], "energy_above_that_mixture_meV_per_atom": 22}, "structure": {"cell": {"a": 4.818, "b": 6.83, "c": 14.421}, "sites": [["Y", "4g", 0, 0.244, 0], ["Y", "8l", 0, 0.2532, 0.3311], ["Ru", "2b", 0, 0.5, 0.5], ["Ru", "4i", 0, 0, 0.1658], ["Ru", "4j", 0.5, 0, 0.3337], ["Pd", "2c", 0.5, 0.5, 0]], "relaxed_in": "r²SCAN", "before_relaxation": {"source": "a guess, made by putting other elements into a known structure and scaling its cell", "space_group": "Immm", "cell": {"a": 4.811, "b": 6.811, "c": 14.384}, "sites": [["Y", "4g", 0, 0.2414, 0], ["Y", "8l", 0, 0.2544, 0.3298], ["Ru", "2b", 0, 0.5, 0.5], ["Ru", "4i", 0, 0, 0.1665], ["Ru", "4j", 0.5, 0, 0.3354], ["Pd", "2c", 0.5, 0.5, 0]]}}, "notes_on_the_results": {"notes": ["No lower state came from starting with parallel or opposed spins."]}, "run_times": {"relaxation_and_ground_state": ["The learned potential PET-MAD, first guess at the structure, which DFT may not use (12 atoms): 8 s on 4 vCPUs (AMD EPYC).", "r²SCAN single point, 8 runs (12 atoms): from 12 s (135 k-points, light settings) to 28 s (135 k-points, spin-polarised, light settings) on 4 vCPUs, summing to 2.6 min.", "r²SCAN single point, 5 runs: from 8 s (12 atoms, 432 k-points) to 42 s (24 atoms, 120 k-points, spin-polarised, light settings) on 16 vCPUs, summing to 2.1 min.", "r²SCAN relaxation (12 atoms, 160 k-points, 4 steps): 10 s on 16 vCPUs (AMD EPYC).", "r²SCAN single point with band energies (12 atoms, 192 k-points, bands at 175 k-points): 14 s on 16 vCPUs (AMD EPYC).", "Together these used 51 vCPU-minutes."]}}